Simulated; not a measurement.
{"formula": "SnO2", "space_group": "P4_2/mnm", "property": "a dopant's or impurity's charge states, levels and formation energy", "of": {"defect": "Pd on Sn's site"}, "series": ["Guests on Sn's site in SnO2 (P4_2/mnm)", "Pd on Sn's site in different crystals"], "results": {"r²SCAN": {"method": {"name": "r²SCAN supercell at one k-point, searched from several starting structures in PBEsol, corrected for its size, and set against HSE06's band edges, with the energies of the states that are stable or nearly so from a larger supercell of 144 atoms", "program": "VASP 6.6.1 for the supercells and the alignment of the band edges, and our DFT code for the host's permittivities, gap in HSE06 and competing phases, with our own scripts for the search, the relaxations and the size correction", "known_error": "As it's run here, against 33 measured levels of 4d and 5d metals on a site (21 in Si or Ge), this method was 0.18 eV off on average, or 14% of the gap (35% at worst), and mostly too high, where guessing mid-gap is 26% off. Any that it didn't find in the gap (5) count as at its edge. That passed our mark. The tests of the method as it's run here weren't blind: the calculation, and our rules for which values count, were refined after results on those cases had been seen, though nothing was fitted to them. Formation energies were checked only for 8 interstitial 3d metals in Si, and were 0.43 eV (16%) from measured ones on average, and mostly too low.", "formation_energies": "They are VASP's, all raised by 0.06 eV, which is our DFT code's difference from it on single points at a charge of 0, each with its own elements. That is because VASP's PAW files here are lighter."}, "values": {"host_band_gap_in_HSE06_eV": 2.85, "stable_charges": [1, 0], "further_charges_may_be_stable": true, "transition_levels": [{"charges": "+1/0", "above_valence_band_eV": 0.76, "below_conduction_band_eV": 2.09}], "formation_energy_with_fermi_level_at_valence_band_top_eV": {"+1": 0.47, "0": 1.22, "-1": 4.35}, "formation_energy_with_fermi_level_in_mid_gap_eV": 1.22, "growth_for_these_energies": {"favours_the_defect": "most", "chemical_potentials_from_elements_at_0_K_eV": {"Pd": -0.08, "Sn": -3.41}, "in_equilibrium_with": ["O₂ gas at 1000 K and 1 bar", "solid PdO from the Materials Project"]}, "unpaired_electrons": {"+1": 1, "0": 0}, "capture_of_a_carrier": {"charge_before": 1, "captures": "electron", "zero_phonon_line_eV": 2.09, "relaxation_energy_eV": 0.47, "mean_phonon_energy_meV": 72, "huang_rhys_factor": 6.5, "classical_barrier_to_nonradiative_capture_eV": 1.42, "emission_peak_if_radiative_eV": 1.63, "emission_width_at_300_K_eV": 0.46}}, "bader_charges": {"method": "Bader's partition of r²SCAN's density in our DFT code, on VASP's structures and spins, in units of e. They are usually much smaller than formal charges.", "by_the_cell's_charge": {"+1": {"guest": 1.68, "atom_that_it_replaces": 2.63, "nearest_neighbours": [{"element": "O", "count": 6, "mean_charge": -1.08, "in_the_perfect_crystal": -1.31}]}, "0": {"guest": 1.59, "atom_that_it_replaces": 2.63, "nearest_neighbours": [{"element": "O", "count": 6, "mean_charge": -1.15, "in_the_perfect_crystal": -1.31}]}}}, "second_code": {"method": "Our DFT code repeated the stable states in r²SCAN as single points on VASP's structures and spins, with its own PAW files and its own energies of the elements. It then searched each for a lower electronic state, with the spin free and the atoms held. The structures, the band edges, any change in a larger supercell and any hydrogen-like estimate are taken from the first calculation, so those aren't checked.", "levels_above_valence_band": {"(+1/0)": {"VASP_eV": 0.76, "dft_eV": 0.78, "difference_as_percent_of_the_gap": 0.7}}, "formation_energy_from_the_elements_in_mid_gap": {"VASP_eV": 4.49, "dft_eV": 4.55, "difference_as_percent": 1.3}, "search_by_charge": {"+1": "It found no state more than 0.05 eV lower.", "0": "It found no state more than 0.05 eV lower."}}, "g0w0": {"method": "Our DFT code ran G₀W₀ from r²SCAN, without spin–orbit coupling, on the host's own cell, with a k-mesh of 5×3×3, and on the defect's closed shells, with the supercell's 72 sites and one k-point. A closed shell's quasiparticle gives the level with the atoms held, and our own code corrects that for the cell's size, taking its charge as a point. VASP's energy of the relaxation that follows is added where an electron leaves, and subtracted where one arrives. A level that takes several electrons at once is the mean of its steps. These levels weren't converged in the cell's size or checked against measurements, and a d or f level can depend strongly on the functional from which G₀W₀ starts.", "host's_gap_eV": 3.28, "levels": {"(+1/0)": {"r²SCAN's_level_as_percent_of_HSE06's_gap": 27, "no_value_in_G₀W₀": "Some of the charge went to a band."}}}}, "HSE06": {"method": {"name": "HSE06 supercell at one k-point, with the atoms relaxed from where r²SCAN left them after a search in PBEsol, and also from where the other hybrid did, and corrected for its size, with r²SCAN's changes of energy in a larger supercell of 144 atoms", "program": "Our DFT code, after the semilocal runs in VASP 6.6.1, with our own scripts for the search, the relaxations and the size correction", "known_error": "As it's run here, against 33 measured levels of 4d and 5d metals on a site (21 in Si or Ge), this method was 0.12 eV off on average, or 10% of the gap (32% at worst), and mostly too high, where guessing mid-gap is 26% off. Any that it didn't find in the gap (6) count as at its edge. That passed our mark. The tests of the method as it's run here weren't blind: the calculation, and our rules for which values count, were refined after results on those cases had been seen, though nothing was fitted to them."}, "values": {"host_band_gap_eV": 2.86, "stable_charges": [1, 0, -1], "transition_levels": [{"charges": "+1/0", "above_valence_band_eV": 0.21, "below_conduction_band_eV": 2.65}, {"charges": "0/-1", "above_valence_band_eV": 2.84, "below_conduction_band_eV": 0.02}], "capture_of_a_carrier": {"charge_before": 1, "captures": "electron", "zero_phonon_line_eV": 2.65, "relaxation_energy_eV": 0.77, "mean_phonon_energy_meV": 77, "huang_rhys_factor": 9.9, "classical_barrier_to_nonradiative_capture_eV": 1.16, "emission_peak_if_radiative_eV": 1.89, "emission_width_at_300_K_eV": 0.6}}}, "DD-RSH-CAM": {"method": {"name": "DD-RSH-CAM supercell at one k-point, with the atoms relaxed from where r²SCAN left them after a search in PBEsol, and also from where the other hybrid did, and corrected for its size, with r²SCAN's changes of energy in a larger supercell of 144 atoms", "program": "Our DFT code, after the semilocal runs in VASP 6.6.1, with our own scripts for the search, the relaxations and the size correction", "known_error": "As it's run here, against 31 measured levels of 4d and 5d metals on a site (21 in Si or Ge), this method was 0.17 eV off on average, or 13% of the gap (32% at worst), and mostly too high, where guessing mid-gap is 25% off. Any that it didn't find in the gap (6) count as at its edge. That passed our mark. It gave no value for 2 more. The tests of the method as it's run here weren't blind: the calculation, and our rules for which values count, were refined after results on those cases had been seen, though nothing was fitted to them."}, "values": {"host_band_gap_eV": 4.14, "stable_charges": [2, 1, 0, -1, -2], "transition_levels": [{"charges": "+2/+1", "above_valence_band_eV": 1.07, "below_conduction_band_eV": 3.08}, {"charges": "+1/0", "above_valence_band_eV": 1.45, "below_conduction_band_eV": 2.69}, {"charges": "0/-1", "above_valence_band_eV": 3.41, "below_conduction_band_eV": 0.73}, {"charges": "-1/-2", "above_valence_band_eV": 3.78, "below_conduction_band_eV": 0.36}]}}}, "formation_energy_from_the_elements_in_mid_gap": {"about": "The guest comes from its element at 0 K, and any atom that it replaces returns to its own, so no compound limits their chemical potentials. The Fermi level is in the middle of HSE06's gap, and each method has its own lowest charge there. The elements have r²SCAN's structures and magnetic orders in each method, but for weak moments and moves worth under 0.05 eV, and any change that r²SCAN found in a larger supercell is added in each. Unless it's noted otherwise, the r²SCAN and rev-vdW-DF2 values are VASP's, shifted by our DFT code's difference from it on single points in r²SCAN. The HSE06 value comes from the same code and supercells as its levels, with no dispersion forces. The rev-vdW-DF2 value comes from single points in VASP on r²SCAN's structures and spins, at each charge within 0.5 eV of the lowest in r²SCAN. HSE06's and rev-vdW-DF2's formation energies haven't been checked against measurements. HSE06's value rests on elemental Pd, and a hybrid is poorly suited to a metal with partly filled d bands.", "r²SCAN": {"program": "VASP, shifted towards our DFT code", "charge": 0, "energy_eV": 4.55}, "HSE06": {"program": "our DFT code", "charge": 0, "energy_eV": 4.57, "by_charge_with_fermi_level_at_valence_band_top_eV": {"+1": 4.36, "0": 4.57, "−1": 7.41}}, "rev-vdW-DF2": {"program": "VASP, shifted towards our DFT code", "charge": 0, "energy_eV": 4.18}, "agreement": {"on_the_sign": "they agree", "spread_eV": 0.39, "spread_as_percent_of_the_mean_size": 9}}, "explaining_quantities": {"about": "These are for the first supercell, and the charges that came out stable, except those whose energy is only an estimate. Each functional relaxes from the last one's structure, and stops once it's predicted to gain under 8 meV more (16 in r²SCAN, after its first step), so distances may be a few hundredths of an Å off its own minimum, or still the last one's. One k-point can split bonds that should be equal, by as much as 6% for a soft centre in a narrow gap, and so a splitting of that size doesn't show a real distortion. A guest's move off its site may be false too. Orbitals are Kohn–Sham ones at the supercell's one k-point, which misses the band edges, and count from that functional's own valence-band top with no correction for the cell's charge, so they aren't transition levels. The nearest atoms needn't all be bonded.", "host_band_edges_on_r²SCAN's_structure_with_the_mean_potentials_aligned": {"r²SCAN": {"valence_band_top_eV": 0.0, "conduction_band_bottom_eV": 1.8}, "HSE06": {"valence_band_top_eV": -0.92, "conduction_band_bottom_eV": 1.93}}, "host_static_permittivity_in_r²SCAN_principal_values": [9.6, 12.0, 12.0], "r²SCAN": {"moments_and_shares": "within VASP's atomic spheres", "nearest_atoms_of_the_replaced_atom_Å": {"O": [2.06, 2.06, 2.07, 2.07, 2.07, 2.07]}, "by_charge": {"+1": {"nearest_atoms_Å": {"O": [1.98, 1.98, 2.0, 2.0, 2.0, 2.0]}, "guest_off_its_site_Å": 0.0, "largest_move_of_a_host_atom_Å": 0.08, "the_cell's_moment_μB": 1, "moment_on_the_guest_μB": 0.27, "highest_filled_orbital": {"eV": -0.15, "percent_on_the_guest": 0}, "lowest_empty_orbital": {"eV": -0.09, "percent_on_the_guest": 32}}, "0": {"nearest_atoms_Å": {"O": [2.01, 2.01, 2.02, 2.02, 2.02, 2.02]}, "guest_off_its_site_Å": 0.0, "largest_move_of_a_host_atom_Å": 0.05, "the_cell's_moment_μB": 0, "highest_filled_orbital": {"eV": 0.07, "percent_on_the_guest": 37}, "lowest_empty_orbital": {"eV": 2.29, "percent_on_the_guest": 49}}}}, "HSE06": {"moments_and_shares": "Hirshfeld's and Voronoi's, in our DFT code", "nearest_atoms_of_the_replaced_atom_Å": {"O": [2.06, 2.06, 2.06, 2.06, 2.06, 2.06]}, "by_charge": {"+1": {"nearest_atoms_Å": {"O": [1.92, 1.92, 1.99, 1.99, 2.0, 2.0]}, "guest_off_its_site_Å": 0.0, "largest_move_of_a_host_atom_Å": 0.14, "the_cell's_moment_μB": 1, "moment_on_the_guest_μB": 0.3, "highest_filled_orbital": {"eV": -0.16, "percent_on_the_guest": 1}, "lowest_empty_orbital": {"eV": 0.96, "percent_on_the_guest": 27}}, "0": {"nearest_atoms_Å": {"O": [2.01, 2.01, 2.01, 2.01, 2.01, 2.01]}, "guest_off_its_site_Å": 0.0, "largest_move_of_a_host_atom_Å": 0.06, "the_cell's_moment_μB": 0, "highest_filled_orbital": {"eV": -0.09, "percent_on_the_guest": 24}, "lowest_empty_orbital": {"eV": 3.6, "percent_on_the_guest": 39}}, "-1": {"nearest_atoms_Å": {"O": [2.03, 2.03, 2.05, 2.05, 2.19, 2.19]}, "guest_off_its_site_Å": 0.0, "largest_move_of_a_host_atom_Å": 0.13, "the_cell's_moment_μB": 1, "moment_on_the_guest_μB": 0.64, "highest_filled_orbital": {"eV": 1.74, "percent_on_the_guest": 41}, "lowest_empty_orbital": {"eV": 3.95, "percent_on_the_guest": 26}}}}, "DD-RSH-CAM": {"moments_and_shares": "Hirshfeld's and Voronoi's, in our DFT code", "nearest_atoms_of_the_replaced_atom_Å": {"O": [2.06, 2.06, 2.06, 2.06, 2.07, 2.07]}, "by_charge": {"+2": {"nearest_atoms_Å": {"O": [1.93, 1.94, 1.98, 2.01, 2.01, 2.01]}, "guest_off_its_site_Å": 0.1, "largest_move_of_a_host_atom_Å": 0.17, "the_cell's_moment_μB": 2, "moment_on_the_guest_μB": 0.08, "highest_filled_orbital": {"eV": -0.2, "percent_on_the_guest": 0}, "lowest_empty_orbital": {"eV": 3.54, "percent_on_the_guest": 6}}, "+1": {"nearest_atoms_Å": {"O": [1.94, 2.0, 2.0, 2.0, 2.0, 2.0]}, "guest_off_its_site_Å": 0.08, "largest_move_of_a_host_atom_Å": 0.14, "the_cell's_moment_μB": 1, "moment_on_the_guest_μB": 0.04, "highest_filled_orbital": {"eV": -0.17, "percent_on_the_guest": 2}, "lowest_empty_orbital": {"eV": 3.76, "percent_on_the_guest": 4}}, "0": {"nearest_atoms_Å": {"O": [2.0, 2.0, 2.0, 2.0, 2.0, 2.01]}, "guest_off_its_site_Å": 0.0, "largest_move_of_a_host_atom_Å": 0.06, "the_cell's_moment_μB": 0, "highest_filled_orbital": {"eV": -0.13, "percent_on_the_guest": 0}, "lowest_empty_orbital": {"eV": 5.09, "percent_on_the_guest": 30}}, "-1": {"nearest_atoms_Å": {"O": [2.03, 2.03, 2.06, 2.06, 2.2, 2.2]}, "guest_off_its_site_Å": 0.0, "largest_move_of_a_host_atom_Å": 0.14, "the_cell's_moment_μB": 1, "moment_on_the_guest_μB": 0.7, "highest_filled_orbital": {"eV": 1.48, "percent_on_the_guest": 33}, "lowest_empty_orbital": {"eV": 5.33, "percent_on_the_guest": 12}}, "-2": {"nearest_atoms_Å": {"O": [2.18, 2.18, 2.21, 2.21, 2.21, 2.21]}, "guest_off_its_site_Å": 0.0, "largest_move_of_a_host_atom_Å": 0.15, "the_cell's_moment_μB": 2, "moment_on_the_guest_μB": 1.53, "highest_filled_orbital": {"eV": 1.63, "percent_on_the_guest": 37}, "lowest_empty_orbital": {"eV": 5.4, "percent_on_the_guest": 1}}}}}, "structure": {"host": {"relaxed_in": "r²SCAN", "relaxed_by": "our DFT code", "cell": {"a": 4.759, "c": 3.201}, "sites": [["Sn", "2a", 0, 0, 0], ["O", "4f", 0.3059, 0.3059, 0]], "starting_structure": "a measured one from the Crystallography Open Database"}, "defect_in_r²SCAN": {"supercell_vectors_Å": [[9.519, 0.0, 0.0], [0.0, 9.519, 0.0], [0.0, 0.0, 9.603]], "the_16_nearest_atoms_from_the_guest_by_charge_Å": {"+1": [["O", 1.4, 1.4, 0.0], ["O", -1.4, -1.4, 0.0], ["O", -0.9, 0.9, 1.55], ["O", 0.9, -0.9, -1.55], ["O", 0.9, -0.9, 1.55], ["O", -0.9, 0.9, -1.55], ["Sn", 0.0, 0.0, 3.2], ["Sn", 0.0, 0.0, -3.2], ["O", -1.45, 3.31, 0.0], ["O", 1.46, -3.31, 0.0], ["O", -3.31, 1.46, 0.0], ["O", 3.31, -1.46, 0.0], ["Sn", 2.37, 2.37, 1.61], ["Sn", -2.37, -2.37, 1.61], ["Sn", 2.37, 2.37, -1.62], ["Sn", -2.37, -2.37, -1.62]], "0": [["O", 1.42, 1.42, 0.0], ["O", -1.42, -1.43, 0.0], ["O", 0.9, -0.9, -1.56], ["O", -0.91, 0.9, 1.56], ["O", -0.91, 0.9, -1.56], ["O", 0.9, -0.9, 1.56], ["Sn", 0.0, 0.0, -3.19], ["Sn", 0.0, 0.0, 3.19], ["O", 1.46, -3.31, 0.0], ["O", -1.46, 3.31, 0.0], ["O", 3.31, -1.46, 0.0], ["O", -3.32, 1.46, 0.0], ["Sn", 2.36, 2.36, -1.6], ["Sn", 2.36, 2.36, 1.6], ["Sn", -2.36, -2.36, -1.6], ["Sn", -2.36, -2.36, 1.6]]}}}, "notes": {"on all the methods": ["Charges from +2 to −4 were calculated, in a supercell of 72 atoms whose images lie 9.5 Å apart. There, at one mean-value k-point, away from Γ, VASP relaxed 41 defect structures with PBEsol, and then, with r²SCAN, the best at each charge that the defect held. A relaxation stops, often at its first step in the second functional, once it is predicted to gain under 4 meV more in the first or 8 meV in the second (16 after its first step), and that gain is counted. One that runs out of steps may have up to 50 meV left. The size correction (after Kumagai and Oba) uses a static permittivity of 9.6 to 12.0 by axis. Of the structures in PBEsol, 12 began from random distortions, at charges of +1, 0 and −1. Where PBEsol left other forms near the best there, the lowest few were relaxed in r²SCAN too. That stage found no clearly lower state that is counted.", "Only the nearest neighbours are listed, so longer bonds may be left out.", "Every value leaves out spin–orbit coupling, which in r²SCAN hardly changes the host's gap.", "The host was relaxed with its symmetry kept. On a coarser k-mesh that both codes took, VASP's gap with the supercell's PAW files differs from our DFT code's in HSE06 by −0.016 eV (−0.5%), and in DD-RSH-CAM by −0.038 eV (−0.9%).", "DD-RSH-CAM's share of exact exchange comes from the electronic permittivity in r²SCAN, and wasn't made self-consistent. Fitted to the screening in the random-phase approximation on r²SCAN's bands, its inverse range is 1.46 Å⁻¹.", "The search can still miss a lower structure. In 91 settled defects of a random sample, twelve further random starting structures at each charge that they held lowered the least energy at some Fermi level by over 0.1 eV in 11, in r²SCAN's first supercell. The median of those falls was 0.4 eV (17% of the gap), and the largest 1.9 eV. Counting unstable charges too, 27 of 424 states fell by over 0.1 eV. This record's values include no such further random structures.", "To scale any error here, 0.1 eV is 3.5% of this crystal's gap in HSE06. The tests and other runs of ours that the methods' notes cite mostly used earlier builds of the programs."], "on r²SCAN": ["Aligned by the mean electrostatic potential, HSE06's valence-band top lies 0.92 eV below r²SCAN's, and its conduction-band bottom 0.13 eV above r²SCAN's, whose gap is 1.80 eV with the supercell's settings. Unless it is said below, a deep level stays put while those edges move, so its depth changes by that edge's shift.", "With r²SCAN, VASP also relaxed the states that are stable or nearly so in a larger supercell, of 144 atoms whose images lie 13.5 Å apart, and corrected them likewise. That changed their energies by +0.01 eV at +1, +0.01 eV at 0 and +0.06 eV at −1. The results include those changes, while the structures and the relaxation that follows a capture are the first cell's. Any other charge takes the change of the nearest one that was repeated. Counting from the valence-band top, the first cell alone gave (+1/0) at 0.76 eV.", "No negative state was found to be stable in the gap (though the crossing (0/−1) lies only 0.28 eV inside the conduction band).", "At a charge of 0, it has 6 O at 2.02 Å, where Sn had 6 O at 2.06 Å. At a charge of +1, with one unpaired electron and 56% of the atoms' spin on one Pd and two O, it has 6 O at 1.98 to 2.00 Å, where Sn had 6 O at 2.06 Å.", "At a charge of +1 the defect can capture an electron from the conduction-band bottom, which frees 2.09 eV. The atoms then move, by 0.8 amu^½ Å in mass-weighted distance, and give 0.47 eV to phonons, so the emission peaks at 1.63 eV. Of that relaxation, 0.29 eV is the correction for the cell's size, mostly for the ions' polarisation beyond it. The motion and its forces are only those within the cell. By the forces that set off that motion, the phonons' mean energy is 72 meV, and so the Huang–Rhys factor is 6.5. That makes the band 0.43 eV wide at half its height in the cold, and 0.46 eV at 300 K. The two states' parabolas cross 1.4 eV up, which is the classical barrier to capture without light. Any error in HSE06's gap passes into these energies. Stiff modes rule the phonons' mean energy, so the Huang–Rhys factor is a lower bound. This isn't the light of a transition within Pd's own d or f shells, which wasn't calculated. In our tests of an earlier version of this method in GaN, emission peaks were 0.15 to 0.9 eV too low, or 4 to 26% of its gap.", "Where Pd has a partly filled d or f shell, its levels are less sure, since r²SCAN misplaces such a shell. At a charge of +2 a state with two unpaired electrons lay lowest in PBEsol, but had some of its charge in a band. So the one that was kept, with no unpaired electrons, may be an excited state, and that charge more stable than it seems.", "With the Fermi level at the valence-band top, the formation energy is 8.06 eV at a charge of −2. By these runs that charge is never stable, and in a larger cell the defect may not keep it.", "No formation energy is given at a charge of +2, where the spin that lay lowest in PBEsol had some of its charge in a band, so that the one that was kept may be an excited state.", "O₂ is taken as no richer than at 1000 K and 1 bar, and all else is at 0 K.", "The level (+1/0) lies inside r²SCAN's own valence band, and would leave the gap if it moved with that edge to HSE06's. HSE06 often makes so wide a gap too narrow, by a few tenths of an eV or, in the widest, by over 2 eV, so levels may lie further from one edge or both than is given, and one just inside the true gap may be missed. The edges' error also passes into the formation energies of charged states, and of those with a shallow or localised carrier.", "The chemical potentials rest on energies at 0 K in r²SCAN, by our DFT code, of the elements, the host and any competing phases, each relaxed within its symmetry and searched for lower magnetic states in small cells. Those phases were picked from lists of known and predicted crystals by earlier calculations and learned potentials' estimates, so one may have been missed. Unmeasured cells that seem to be only the host with a little of the guest weren't counted."], "on HSE06": ["Our DFT code then relaxed the perfect cell and seven of the defect's structures in HSE06, on the same lattice. The perfect cell's atoms hardly moved. The valence-band top and the gap of 2.86 eV are HSE06's by our DFT code for the crystal's own cell, whose atoms were relaxed likewise, but on a k-mesh and with its symmetry kept. That widened the gap by 0.01 eV.", "At each structure's end our DFT code searched for a lower electronic state, with the net spin free. The atoms were held in that search, so it can miss a state that is lower only once they have moved. For the states that count it found none more than 0.03 eV lower.", "At a charge of +2 the defect was also relaxed from the structure and spin that it has in DD-RSH-CAM, which gave no clearly lower state that it holds tightly.", "With r²SCAN, VASP also relaxed the states that are stable or nearly so in a larger supercell, of 144 atoms whose images lie 13.5 Å apart, and corrected them likewise. That changed their energies by +0.01 eV at +1, +0.01 eV at 0 and +0.06 eV at −1. HSE06 wasn't run in that cell, and its energies at those charges are given the same changes. Any other charge takes the change of the nearest one that was repeated.", "As the Fermi level rises through the gap, the defect's charge goes from +1 to 0, then −1. (+1/0) lies 0.21 eV above the valence-band top and 2.65 eV below the conduction-band bottom. (0/−1) lies 2.84 eV above the valence-band top and 0.02 eV below the conduction-band bottom.", "Counting from the valence-band top, the study from r²SCAN's energies, in HSE06's gap of 2.85 eV on r²SCAN's structure, has (+1/0) at 0.76 eV.", "At a charge of −1, with one unpaired electron and 64% of the atoms' spin on one Pd, it has 6 O at 2.03 to 2.19 Å, where Sn had 6 O at 2.06 Å. At a charge of 0, it has 6 O at 2.01 Å, where Sn had 6 O at 2.06 Å. At a charge of +1, with one unpaired electron and 90% of the atoms' spin on two O and one Pd, it has 6 O at 1.92 to 2.00 Å, where Sn had 6 O at 2.06 Å.", "The defect's own relaxation in HSE06 gained 0.41 eV at +2, 0.08 eV at +1, 0.01 eV at 0, 0.01 eV at −1 and 0.01 eV at −2.", "At a charge of +1 the defect can capture an electron from the conduction-band bottom, which frees 2.65 eV. The atoms then move, by 1.1 amu^½ Å in mass-weighted distance, and give 0.77 eV to phonons, so the emission peaks at 1.89 eV. Of that relaxation, 0.30 eV is the correction for the cell's size, mostly for the ions' polarisation beyond it. The motion and its forces are only those within the cell. By the forces that set off that motion, the phonons' mean energy is 77 meV, and so the Huang–Rhys factor is 9.9. That makes the band 0.57 eV wide at half its height in the cold, and 0.60 eV at 300 K. The two states' parabolas cross 1.2 eV up, which is the classical barrier to capture without light. Any error in HSE06's gap passes into these energies. Stiff modes rule the phonons' mean energy, so the Huang–Rhys factor is a lower bound. This isn't the light of a transition within Pd's own d or f shells, which wasn't calculated. This hybrid's light, as it's calculated here, wasn't checked against measurement.", "Where Pd has a partly filled d or f shell, its levels are less sure, since its starting structures and spins come from semilocal functionals, and a hybrid too can misplace such a shell.", "The level (0/−1) lies so near the conduction-band bottom that the charge −1 may not be stable. HSE06 often makes so wide a gap too narrow, by a few tenths of an eV or, in the widest, by over 2 eV, so levels may lie further from one edge or both than is given, and one just inside the true gap may be missed.", "The search can miss holes that are trapped on separate anions, and the hybrid was given a further start for them only where its notes say so, on one choice of atoms. So a state with several holes may lie lower than any here, by some tenths of an eV or more, which would move or add levels on the valence band's side."], "on DD-RSH-CAM": ["Our DFT code then relaxed the perfect cell and seven of the defect's structures in DD-RSH-CAM, on the same lattice. The perfect cell's atoms moved by up to 0.01 Å, which gained 0.02 eV, and the defect's structures were given the same moves beforehand. The valence-band top and the gap of 4.14 eV are DD-RSH-CAM's by our DFT code for the crystal's own cell, whose atoms were relaxed likewise, but on a k-mesh and with its symmetry kept. That widened the gap by 0.02 eV. DD-RSH-CAM's share of exact exchange falls from 100% at short range to 24% at long range, which is the inverse of the crystal's electronic permittivity, and is half way between at 0.3 Å.", "At each structure's end our DFT code searched for a lower electronic state, with the net spin free. The atoms were held in that search, so it can miss a state that is lower only once they have moved. For the states that count it found none more than 0.03 eV lower.", "At a charge of +2 the defect was also relaxed from the structure and spin that it has in HSE06, which gave no clearly lower state that it holds tightly.", "With r²SCAN, VASP also relaxed the states that are stable or nearly so in a larger supercell, of 144 atoms whose images lie 13.5 Å apart, and corrected them likewise. That changed their energies by +0.01 eV at +1, +0.01 eV at 0 and +0.06 eV at −1. DD-RSH-CAM wasn't run in that cell, and its energies at those charges are given the same changes. Any other charge takes the change of the nearest one that was repeated.", "Counting from the valence-band top, the study from r²SCAN's energies, in HSE06's gap of 2.9 eV, has (+1/0) at 0.76 eV. That puts (+1/0) 2.09 eV below HSE06's conduction-band bottom.", "At a charge of −2, with two unpaired electrons and 76% of the atoms' spin on one Pd, it has 6 O at 2.18 to 2.21 Å, where Sn had 6 O at 2.06 Å. At a charge of −1, with one unpaired electron and 69% of the atoms' spin on one Pd, it has 6 O at 2.03 to 2.20 Å, where Sn had 6 O at 2.06 Å. At a charge of 0, it has 6 O at 2.00 Å, where Sn had 6 O at 2.06 Å. At a charge of +1, with one unpaired electron and 88% of the atoms' spin on one O, it has 6 O at 1.94 to 2.00 Å, where Sn had 6 O at 2.06 Å. At a charge of +2, with two unpaired electrons and 88% of the atoms' spin on two O, it has 6 O at 1.93 to 2.01 Å, where Sn had 6 O at 2.06 Å.", "The defect's own relaxation in DD-RSH-CAM gained 1.22 eV at +2, 0.53 eV at +1, 0.01 eV at 0, 0.02 eV at −1 and 0.04 eV at −2.", "Of that relaxation, 0.32 eV is the correction for the cell's size, mostly for the ions' polarisation beyond it. The motion and its forces are only those within the cell. By the forces that set off that motion, the phonons' mean energy is 51 meV, and so the Huang–Rhys factor is 22. That makes the band 0.56 eV wide at half its height in the cold, and 0.64 eV at 300 K. The two states' parabolas cross 0.57 eV up, which is the classical barrier to capture without light. Any error in DD-RSH-CAM's gap passes into these energies. Stiff modes rule the phonons' mean energy, so the Huang–Rhys factor is a lower bound. This isn't the light of a transition within Pd's own d or f shells, which wasn't calculated. This hybrid's light, as it's calculated here, wasn't checked against measurement.", "Where Pd has a partly filled d or f shell, its levels are less sure, since its starting structures and spins come from semilocal functionals, and a hybrid too can misplace such a shell.", "In the study in r²SCAN, the last hole at a charge of +2 is bound hardly more deeply, if at all, than one that traps itself in the perfect crystal, which gains 0.19 eV with its self-interaction avoided. So it may belong or pass to the host, and that charge may not be stable. In our tests on oxides of Zn, Cd or main-group metals, DD-RSH-CAM's gap was usually wider than the measured one, in nine of them by 0.7 eV on average. So this gap may be too wide, and levels may lie nearer one edge or both than is given.", "The search can miss holes that are trapped on separate anions, and the hybrid was given a further start for them only where its notes say so, on one choice of atoms. So a state with several holes may lie lower than any here, by some tenths of an eV or more, which would move or add levels on the valence band's side."]}, "run_times": ["HSE06 single point, with a search for lower states, in our DFT code (72 atoms): 282 s on 8 vCPUs (AMD EPYC).", "HSE06 relaxation, with a search for lower states, in our DFT code (72 atoms): 135 s on 8 vCPUs (AMD EPYC).", "HSE06 band edges of the host in our DFT code (6 atoms): 7 s on 16 vCPUs (AMD EPYC).", "HSE06 relaxation of the host's own cell in our DFT code (6 atoms): 16 s on 8 vCPUs (AMD EPYC).", "HSE06 band edges of the host in our DFT code (6 atoms): 15 s on 8 vCPUs (AMD EPYC).", "HSE06 relaxation, with a search for lower states, in our DFT code, 7 runs (72 atoms): 14 to 50 s each on one H200.", "DD-RSH-CAM single point, with a search for lower states, in our DFT code (72 atoms): 334 s on 8 vCPUs (AMD EPYC).", "DD-RSH-CAM relaxation, with a search for lower states, in our DFT code (72 atoms): 217 s on 8 vCPUs (AMD EPYC).", "DD-RSH-CAM band edges of the host in our DFT code (6 atoms): 11 s on 16 vCPUs (AMD EPYC).", "DD-RSH-CAM relaxation of the host's own cell in our DFT code (6 atoms): 16 s on 8 vCPUs (AMD EPYC).", "DD-RSH-CAM band edges of the host in our DFT code (6 atoms): 15 s on 8 vCPUs (AMD EPYC).", "DD-RSH-CAM relaxation, with a search for lower states, in our DFT code, 7 runs (72 atoms): 31 to 62 s each on one H200.", "HSE06 single point, with a search for lower states, in our DFT code (72 atoms): 12 s on one H200.", "DD-RSH-CAM single point, with a search for lower states, in our DFT code (72 atoms): 14 s on one H200.", "HSE06 single point of a reference in our DFT code, 2 runs (1 to 2 atoms): 21 to 22 s each on 8 vCPUs (AMD EPYC).", "r²SCAN single point, with a search for lower states, in our DFT code, 3 runs (72 atoms): 32 to 176 s each on 8 vCPUs (AMD EPYC).", "r²SCAN single point of a reference in our DFT code, 2 runs (1 to 2 atoms): 3 s each on 8 vCPUs (AMD EPYC).", "G₀W₀ of the host in our DFT code (6 atoms): 6 s on 16 vCPUs (AMD EPYC).", "G₀W₀ of a doped supercell in our DFT code (72 atoms): 261 s on 16 vCPUs (Intel Xeon)."]}